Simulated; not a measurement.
{"formula": "CaMg2Ga", "space_group": "Cmcm", "property": "surface energy and work function", "of": {"face": "(0 1 0)", "termination": "Ca, with 2 Mg at 0.89 Å beneath it as cut"}, "method": {"name": "r²SCAN on a slab", "program": "dft", "known_error": "In our r²SCAN tests, work functions were 0.2 eV too low on average and up to 0.7 (37 faces of 16 crystals), and five elements' mean surface energies within 21% of measurement; compounds' are untested."}, "notes": ["The surface stress is rough: in our test on one face of a metal, it went from 0.8 to 1.9 N/m with the mesh and the thickness.", "The cut breaks 22.7 Ca–Mg (3.56 Å), 5.7 Ca–Ga (3.15 Å) and 5.7 Mg–Mg (3.33 Å) bonds per nm², for the two new faces together.", "The slab is bare and stoichiometric. A learned potential (PET-OMat) chose its cut and starting positions, from which r²SCAN relaxed it. A reconstruction may have been missed, and no other thickness was tried."], "values": {"surface_energy_J_per_m2": 0.78, "work_function_eV": 2.74, "tensile_surface_stress_averaged_over_directions_N_per_m": -0.1, "outer_atoms_move_out_from_slab_middle_A": {"Ca": -0.16}}, "structure": {"cell": {"a": 4.463, "b": 10.953, "c": 7.904}, "sites": [["Ca", "4c", 0, 0.0653, 0.25], ["Mg", "8f", 0, 0.3536, 0.0569], ["Ga", "4c", 0, 0.7779, 0.25]], "relaxed_in": "r²SCAN", "starting_structure": "a calculated one from the Alexandria database", "slab": {"atoms": 24, "thickness_A": 16.4, "surface_cell": {"a": 4.46, "b": 7.9, "gamma": 90.0}}}, "ground_state": {"method": "r²SCAN", "program": "dft", "energy_above_hull_meV_per_atom": 0, "magnetic_order": "none"}, "run_times": {"this_property": ["The learned potential PET-OMat, first guess at the structure, which DFT may not use (8 atoms): 10 s on 4 vCPUs (Intel Xeon).", "The learned potential PET-OMat, screening and relaxations of candidate slabs, 3 runs (at most 112 atoms): from 25 s (1 face) to 1.8 min (14 faces) on 16 vCPUs, summing to 3.0 min.", "r²SCAN relaxation in a fixed cell, 4 runs (cell with vacuum): from 23 s (24 atoms, 45 k-points, 4 steps) to 1.9 min (32 atoms, 35 k-points, 6 steps) on 16 vCPUs (Intel Xeon), summing to 3.2 min.", "r²SCAN single point, 8 runs: from 12 s (8 atoms, 1,521 k-points) to 1.7 min (32 atoms, 70 k-points, cell with vacuum) on 16 vCPUs (Intel Xeon), summing to 5.0 min.", "Together these used 3.0 vCPU-hours.", "These runs were for 4 cuts of its faces together."]}}